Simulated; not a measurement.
{"formula": "LiGdO2", "space_group": "Pnma", "property": "magnetic ordering temperature, exchange couplings and magnons", "method": {"name": "r²SCAN fit to collinear orders' energies, with a classical Monte Carlo", "program": "The DFT code and UppASD 6.0.2", "known_error": "Our tests had too few crystals with such spins to give its error."}, "notes": ["These values belong to the calculated collinear order, which may well not be the real one, and another order would have others.", "The couplings are from the energies of collinear orders, with the relaxed crystal held. 15 runs were made, in cells of up to 32 atoms. The k-meshes have 24 to 48 points.", "The model leaves out anisotropy, which can hold a collinear order against a small gain.", "The Curie–Weiss temperature is much rougher than an ordering temperature, and can have the wrong sign where couplings compete.", "A coupling's neighbours are the number of such pairs that an atom of its first site has, on average.", "With the same couplings, quantum spins S would have mean-field and Curie–Weiss temperatures (S + 1)/S times as large as these classical ones.", "The model leaves out the spins' dipolar energy, which matters where they order at a few kelvin.", "The remaining notes are on the crystal's structure and ground state.", "The gap in r²SCAN is typically 20 to 30% too narrow, by our tests.", "r²SCAN can choose the wrong magnetic order, or give one to a crystal that really has none."], "caution": "Some of these results are doubtful; see the notes after them.", "values": {"neel_temperature_K": null, "mean_field_temperature_K": null, "curie_weiss_temperature_K": -19, "model_keeps_the_order": false, "magnon_bandwidth_meV": null, "mean_spins_with_what_they_induce_μB": {"Gd": 7.0}, "chief_couplings": [{"pair": "Gd–Gd", "distance_Å": 3.43, "neighbours": 2, "spins": "parallel", "J_meV": -0.83}, {"pair": "Gd–Gd", "distance_Å": 3.65, "neighbours": 2, "spins": "opposed", "J_meV": -1.04}, {"pair": "Gd–Gd", "distance_Å": 4.02, "neighbours": 4, "spins": "opposed", "J_meV": -0.27}]}, "measured": ["Measured on LiGdO2 (phase not stated): Curie-Weiss temperature -5 K."], "structure": {"cell": {"a": 11.358, "b": 3.429, "c": 5.306}, "sites": [["Li", "4c", 0.0646, 0.25, 0.096], ["Gd", "4c", 0.3595, 0.25, 0.045], ["O", "4c", 0.0269, 0.25, 0.7448], ["O", "4c", 0.2019, 0.25, 0.2994]], "relaxed_in": "r²SCAN", "starting_structure": "a calculated one from the Materials Project"}, "ground_state": {"method": "r²SCAN", "program": "dft", "energy_above_hull_meV_per_atom": 0, "magnetic_order": "antiferromagnetic"}, "notes_on_the_results": {"notes": ["They are fitted to E = −Σ J e·e over pairs of unit vectors, so a positive J favours parallel spins. There are 7 couplings, out to 6.3 Å, which take in those of longer bonds. Of the couplings, 4 are too small to tell from none, and taken as none. The fit has no separate term for one bond within that reach. The fit misses the energies by 0.01 meV per spin, where those energies span 3.3 meV per spin. One of the orders lies 0.08 meV per spin below the calculated order.", "All of one atom's couplings add up to: Gd +1.48 meV. In such a sum each counts as positive where it favours this order. In the model, parallel spins lie 3.1 meV per spin above this order, with the structure held.", "Cooled in UppASD, the model ends in a spiral or canted state, 0.46 meV per spin below this order. That gain is 38.5% of the cooled state's energy. In that state the Gd–Gd pairs at 3.43 Å that are parallel in this order have a mean cosine of −0.57, and the Gd–Gd pairs at 3.65 Å that are opposed in this order have a mean cosine of −0.46.", "In a classical Monte Carlo (UppASD) the cooled state orders at 3.8 K, against 9.3 K in mean field. Since that state isn't the collinear order that was calculated, neither of its temperatures is given as a value."]}, "run_times": {"this_property": ["r²SCAN single point, 7 runs (spin-polarised): from 17 s (16 atoms, 48 k-points) to 28 s (32 atoms, 24 k-points) on 4 vCPUs (AMD EPYC), summing to 2.8 min.", "r²SCAN single point, 8 runs (32 atoms, spin-polarised): from 8 s (24 k-points) to 15 s (32 k-points) on 16 vCPUs (AMD EPYC), summing to 90 s.", "UppASD, classical Heisenberg Monte Carlo temperature scan with the model's ground state (4 spins and 16 couplings per cell, supercells of some thousands of spins): 21 s on 16 vCPUs (Intel Xeon).", "Together these used 41 vCPU-minutes."]}}